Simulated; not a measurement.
{"formula": "La3Ga4Al7", "space_group": "C2/m", "property": "vacancy", "of": {"defect": "Al vacancy", "site": ["Al", "4i", 0.3326, 0, 0.9727], "charge": 0}, "method": {"name": "r²SCAN supercell, relaxed in a fixed cell", "program": "dft", "known_error": "In 25 pure metals the vacancy's energy was 0.3 eV from the measured one on average and up to 1.1 eV off; no alloy or metallic compound was checked, and of magnetic compounds only two oxides, whose O vacancies were 0.3 and 0.9 eV too high."}, "notes": ["It is in a supercell of 56 atoms that repeats every 10.5 Å.", "Its cell was run without spin, so no moment was looked for.", "In the compound the chemical potential of Al is at most its element's, and wherever it is lower, the vacancy costs less by as much.", "An element's sites are numbered in the order in which the structure lists them."], "values": {"formation_energy_with_its_atom_put_in_its_element_eV": 0.56, "the_same_with_no_atom_moved_eV": 0.75, "element_as": "fcc Al (space group Fm-3m)", "change_of_net_moment_muB": null}, "structure": {"cell": {"a": 16.401, "b": 4.367, "c": 10.017, "beta": 126.72}, "sites": [["La", "2a", 0, 0, 0], ["La", "4i", 0.3175, 0, 0.3141], ["Ga", "4i", 0.1341, 0, 0.8595], ["Ga", "4i", 0.3355, 0, 0.7118], ["Al", "2c", 0, 0, 0.5], ["Al", "4i", 0.146, 0, 0.4164], ["Al", "4i", 0.3326, 0, 0.9727], ["Al", "4i", 0.4949, 0, 0.7124]], "relaxed_in": "r²SCAN", "starting_structure": "a calculated one from the Alexandria database"}, "ground_state": {"method": "r²SCAN", "program": "dft", "energy_above_hull_meV_per_atom": 33, "magnetic_order": "none"}, "notes_on_the_results": {"notes": ["Of the sites that DFT relaxed, the cheapest is Al3.", "Relaxing moves the nearest atoms: 4 Ga by between 0.10 Å inwards and 0.17 Å outwards; 1 Al by 0.16 Å inwards.", "A learned potential (PET-OMat) gave DFT its first guesses, and found no other low minimum by pushing the atoms around this vacancy. Also relaxed: Al4, 0.18 eV higher (its largest move is Ga's 0.18 Å); Al2, 0.29 eV higher (its largest move is Ga's 0.12 Å); Al1, 0.53 eV higher (its largest move is Ga's 0.07 Å). That comparison is only on the relaxation's coarser k-points."]}, "run_times": {"this_property": ["The learned potential PET-OMat, relaxations of a supercell with a vacancy (55 atoms, 4 defect positions): 65 s on 16 vCPUs (Intel Xeon).", "r²SCAN relaxation in a fixed cell, 5 runs (18 k-points): from 33 s (55 atoms, 4 steps) to 2.2 min (56 atoms, 4 steps) on 16 vCPUs, summing to 5.1 min.", "r²SCAN single point, 6 runs: from 19 s (55 atoms, 18 k-points) to 2.4 min (55 atoms, 144 k-points) on 16 vCPUs, summing to 5.5 min.", "r²SCAN single point (14 atoms, 72 k-points): 25 s on 4 vCPUs (Intel Xeon).", "Together these used 3.2 vCPU-hours.", "Its runs, timed or not, include those on the perfect crystal, but not any shared ones behind its element's energy."]}}